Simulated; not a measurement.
{"formula": "ScGe2", "space_group": "I4_1/amd", "property": "orbital make-up of the electronic states", "method": {"name": "r²SCAN, with Löwdin's projections of the states", "program": "our DFT code", "known_error": "In our tests on 61 crystals, our DFT code and VASP agreed within 0.05 eV on a centre and 1 point on a share nine times in ten, but another choice of orbitals often changes a share by 10 to 60% of itself, and typically moves a centre by 0.1 eV, or by 0.3 for an early metal's d and 0.7 for a metal's p."}, "notes": ["Our DFT code projects the states on free atoms' orbitals, made orthogonal by Löwdin's method, and our own script averages over energy, so counts and shares are approximate.", "A shell's centre is the mean energy of the middle 80% of its filled states, over all its element's atoms, and its marks are the means around their 10% and 90% points. Its count includes its share of the bonds, so a formally empty shell has one too.", "Energies are from the Fermi level, and states are counted down to −17 eV. A shell may have gaps between its marks, so its centre is a mean and needn't be a level. Weight in a distant band can pull a mark far out, and the centre too.", "Densities of states are of both spins, and are converged to about 5%, except beside narrow peaks and in dips. Those at the Fermi level are averaged over about 0.1 eV, so beside a steep edge they take in its tail.", "The rest of the states lies in shells that aren't named, such as most elements' outer s, or in no orbital, as between the atoms. Most metals' empty p shells aren't projected on, so their neighbours' counts and shares take in part of that weight.", "The d shell of Sc is wide enough to take in part of the neighbours' states, so its weight in the filled states and at the Fermi level can be too high."], "structure": {"origin_choice": 2, "cell": {"a": 3.821, "c": 30.24}, "sites": [["Sc", "8e", 0, 0.25, 0.0516], ["Ge", "4a", 0, 0.75, 0.125], ["Ge", "4b", 0, 0.25, 0.375], ["Ge", "8e", 0, 0.25, 0.2223]], "relaxed_in": "r²SCAN", "starting_structure": "a calculated one from the Alexandria database"}, "values": {"filled_shells": {"Sc 3d": {"electrons_per_atom": 2.0, "centre_eV": -1.93, "lower_mark_eV": -6.9, "upper_mark_eV": -0.3}, "Ge 4s": {"electrons_per_atom": 1.4, "centre_eV": -8.31, "lower_mark_eV": -11.2, "upper_mark_eV": -3.4}, "Ge 4p": {"electrons_per_atom": 2.8, "centre_eV": -3.03, "lower_mark_eV": -8.1, "upper_mark_eV": -0.8}}, "states_at_the_fermi_level_per_eV_per_atom": 0.4, "mean_states_per_eV_per_atom_in_ranges_from_the_fermi_level": {"−1.5 to 0 eV": 0.57, "−0.3 to 0 eV": 0.43, "0 to 0.3 eV": 0.35, "0 to 1.5 eV": 0.31}, "shares_at_the_fermi_level_percent": {"Sc 3d": 47, "Ge 4p": 45, "Ge 4s": 5, "the rest": 3}, "states_at_the_fermi_level_per_eV_per_atom_of_its_element": {"Sc 3d": 0.56, "Ge 4s": 0.031, "Ge 4p": 0.27}}, "ground_state": {"method": "r²SCAN", "program": "our DFT code", "energy_above_hull_meV_per_atom": 24, "magnetic_order": "none"}, "notes_on_the_results": {"notes": ["Within 1.5 eV of the Fermi level the density of states, per eV and atom and averaged over about 0.1 eV, is highest (0.71) at −1.05 eV. Within 1.5 eV of the Fermi level it is lowest (0.20) at +1.00 eV."]}, "run_times": {"this_property": ["Our DFT code, r²SCAN single point with density of states (12 atoms, 9×9×9 k-mesh, 17×17×17 k-mesh for the density of states): 45 s on 16 vCPUs (AMD EPYC)."]}}